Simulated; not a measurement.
{"material": "amorphous Al₀.₆Ti₀.₄O₁.₇ on GaSb", "family": "amorphous insulators on silicon, germanium and other cubic channels", "design": {"channel": "GaSb", "host": "Al", "guest": "Ti", "share": 0.4, "nitrogen": 0}, "what": "one cell of amorphous Al₀.₆Ti₀.₄O₁.₇", "formula": "Al26Ti17O73", "method": "Quenched from the melt with the learned potential PET-MAD, which also gave the vibrations, and relaxed with its cell in r²SCAN (our DFT code). The gap with vibrations is from one snapshot, so its difference from the gap at rest is noisy. A gap is at Γ. It passes over one filled level for every 20 anions, and up to as many empty ones that are spread over fewer than ten atoms. The optical permittivity is from r²SCAN in VASP.", "check_against_measurements": {"summary": "This method failed its check, against internal photoemission from one group on 12 channels and photoemission from seven groups on silicon. Between channels, a change in the insulator's conduction edge over the channel's valence edge was 0.68 eV off (root mean square), where 0.5 was allowed and predicting no change gives 0.70. A change of insulator was 0.69 eV off for electrons, against 0.64, and 0.87 for holes, against 0.92. Without silica, both were about twice as far off as predicting no change. Against internal photoemission, the conduction edges of insulators other than silica lay 0.5 eV too low on silicon, on average, and 0.5 eV too high on germanium. Barriers for holes were 0.7 eV too high on average, and Al₂O₃'s and HfO₂'s on silicon 0.9 to 2.3 eV too high. Nine of the alloy channels weren't compared, SiGe among them. The channel's gap, which the barrier for electrons subtracts, is unchecked, as are the density, the permittivity and the bonds.", "properties": {}}, "caveats": ["By our own rule, a cell is partly crystallised if its cations' strongest Bragg peak is over half a perfect crystal's. Glassy ones have 0.15 to 0.4 of it, and some lie between.", "The hybrid's gaps of these glasses can miss those of real films by about 2 eV either way. Silica's is 9.9 eV against a measured 8.9 (Afanas'ev and Stesmans, 2000)."], "quench_ps": 13.8, "partly_crystallised": false, "density_g_cm3": 3.024, "optical_permittivity_zz": 3.33, "gap_ev": {"r2scan": 3.386, "hse06": 4.725, "dielectric_dependent_pbe0": 6.031, "dielectric_dependent_pbe0_with_vibrations": 6.009}, "cations": {"Al": {"anions_around": 4.385, "median_bond_angstrom": 1.798}, "Ti": {"anions_around": 5.353, "median_bond_angstrom": 1.918}}, "largest_force_left_ev_angstrom": 0.047, "structure_from_learned_potential": {"lattice_angstrom": [[11.512, 0.0, 0.0], [0.0, 11.512, 0.0], [0.0, 0.0, 11.512]], "sites_fractional": [["Al", 0.0179, 0.9882, 0.8619], ["O", 0.2176, 0.8743, 0.5913], ["O", 0.5977, 0.5837, 0.739], ["O", 0.5773, 0.3202, 0.7486], ["O", 0.4879, 0.9568, 0.6276], ["O", 0.9736, 0.1267, 0.9199], ["Al", 0.8304, 0.8373, 0.9438], ["Al", 0.8699, 0.4264, 0.7311], ["O", 0.2902, 0.5081, 0.8251], ["Ti", 0.5673, 0.0855, 0.5682], ["O", 0.7226, 0.968, 0.9782], ["O", 0.5831, 0.4072, 0.5018], ["Ti", 0.9817, 0.206, 0.4745], ["Ti", 0.4232, 0.6099, 0.7601], ["O", 0.0062, 0.4976, 0.7267], ["O", 0.3484, 0.2493, 0.7891], ["O", 0.1224, 0.0737, 0.7844], ["Ti", 0.4269, 0.8226, 0.9855], ["O", 0.8203, 0.5189, 0.8475], ["O", 0.6643, 0.1994, 0.9117], ["Al", 0.8477, 0.9517, 0.4056], ["Al", 0.0223, 0.2093, 0.7847], ["O", 0.8915, 0.9099, 0.8168], ["O", 0.2742, 0.3843, 0.0372], ["Al", 0.9056, 0.8328, 0.6673], ["Al", 0.466, 0.6516, 0.1886], ["O", 0.687, 0.3431, 0.1071], ["O", 0.7904, 0.65, 0.1616], ["O", 0.6292, 0.0943, 0.1517], ["O", 0.9454, 0.7285, 0.9416], ["O", 0.8923, 0.6429, 0.3488], ["O", 0.36, 0.5589, 0.1153], ["O", 0.925, 0.4388, 0.22], ["O", 0.3476, 0.7235, 0.2582], ["Al", 0.7669, 0.9875, 0.1312], ["Ti", 0.2395, 0.0206, 0.1204], ["O", 0.8757, 0.2752, 0.7683], ["O", 0.2732, 0.1191, 0.233], ["O", 0.0426, 0.1907, 0.6269], ["Al", 0.3136, 0.4283, 0.1871], ["Al", 0.9499, 0.6114, 0.8367], ["O", 0.7107, 0.4591, 0.3415], ["Ti", 0.6029, 0.0229, 0.8772], ["O", 0.2873, 0.0804, 0.6587], ["O", 0.5417, 0.6138, 0.3175], ["O", 0.3838, 0.7441, 0.6979], ["Ti", 0.2931, 0.0919, 0.8389], ["Al", 0.5561, 0.415, 0.0928], ["O", 0.6587, 0.0704, 0.7348], ["O", 0.0093, 0.7347, 0.573], ["Al", 0.3349, 0.2283, 0.6356], ["Al", 0.8218, 0.5313, 0.2663], ["Al", 0.0514, 0.3657, 0.2264], ["Ti", 0.355, 0.901, 0.6766], ["O", 0.0566, 0.2847, 0.0879], ["Al", 0.7253, 0.6352, 0.8056], ["O", 0.1147, 0.3212, 0.8489], ["O", 0.467, 0.3865, 0.2171], ["Ti", 0.7096, 0.2023, 0.0634], ["Al", 0.4872, 0.2671, 0.8633], ["Al", 0.9886, 0.1481, 0.0722], ["O", 0.6944, 0.2317, 0.347], ["Al", 0.1525, 0.7338, 0.6248], ["O", 0.8849, 0.0894, 0.45], ["O", 0.5844, 0.5601, 0.1], ["O", 0.7156, 0.7253, 0.9323], ["O", 0.2016, 0.8957, 0.2116], ["O", 0.8448, 0.7022, 0.7328], ["O", 0.0033, 0.9513, 0.6362], ["O", 0.466, 0.1127, 0.895], ["O", 0.4629, 0.1963, 0.5647], ["O", 0.5359, 0.7672, 0.0997], ["O", 0.1228, 0.0736, 0.4476], ["O", 0.7535, 0.9774, 0.2863], ["O", 0.3755, 0.9474, 0.0604], ["O", 0.0505, 0.2436, 0.3265], ["Ti", 0.306, 0.4794, 0.5419], ["O", 0.2491, 0.3385, 0.5796], ["Ti", 0.7162, 0.2329, 0.7292], ["Ti", 0.2241, 0.7489, 0.1756], ["Ti", 0.7314, 0.3358, 0.4543], ["O", 0.3183, 0.9368, 0.8305], ["O", 0.2186, 0.6022, 0.5867], ["O", 0.3758, 0.4768, 0.4033], ["Ti", 0.5318, 0.4684, 0.3563], ["O", 0.4384, 0.6393, 0.9139], ["O", 0.8561, 0.8627, 0.103], ["O", 0.0713, 0.064, 0.1664], ["O", 0.0631, 0.7017, 0.1645], ["O", 0.9472, 0.8519, 0.3365], ["O", 0.433, 0.4882, 0.6443], ["O", 0.0842, 0.5731, 0.9148], ["O", 0.5777, 0.0361, 0.424], ["O", 0.122, 0.7509, 0.7761], ["Al", 0.3598, 0.5024, 0.9675], ["Al", 0.1735, 0.286, 0.9893], ["O", 0.7008, 0.2015, 0.5771], ["O", 0.8257, 0.8486, 0.5232], ["Ti", 0.113, 0.7496, 0.9314], ["O", 0.0933, 0.906, 0.9633], ["Al", 0.668, 0.6793, 0.0708], ["O", 0.2615, 0.7512, 0.0149], ["Al", 0.923, 0.7458, 0.4521], ["Al", 0.5889, 0.4469, 0.6523], ["Ti", 0.9235, 0.7489, 0.2066], ["Al", 0.1381, 0.4733, 0.8118], ["O", 0.1849, 0.4255, 0.2563], ["O", 0.8901, 0.3328, 0.4809], ["O", 0.5295, 0.8824, 0.8799], ["O", 0.2281, 0.1392, 0.982], ["Al", 0.1342, 0.1172, 0.3003], ["O", 0.8445, 0.1268, 0.1137], ["O", 0.4819, 0.3888, 0.9602], ["Ti", 0.1273, 0.0313, 0.6035], ["Al", 0.65, 0.0935, 0.3073], ["O", 0.7451, 0.4119, 0.6465]]}, "structure_after_r2scan": {"lattice_angstrom": [[11.68, -0.157, -0.35], [-0.157, 11.477, -0.176], [-0.35, -0.176, 11.007]], "sites_fractional": [["Al", 0.0137, 0.9762, 0.834], ["O", 0.2101, 0.8605, 0.5947], ["O", 0.5898, 0.5741, 0.7379], ["O", 0.576, 0.3176, 0.756], ["O", 0.4769, 0.9509, 0.6068], ["O", 0.9732, 0.1143, 0.9062], ["Al", 0.8243, 0.8325, 0.9392], ["Al", 0.869, 0.4205, 0.7215], ["O", 0.2803, 0.5135, 0.8307], ["Ti", 0.5522, 0.0856, 0.5547], ["O", 0.727, 0.9606, 0.9695], ["O", 0.5745, 0.3994, 0.4933], ["Ti", 0.972, 0.2045, 0.4777], ["Ti", 0.4177, 0.6034, 0.7619], ["O", 0.0028, 0.4945, 0.7278], ["O", 0.3334, 0.252, 0.7789], ["O", 0.135, 0.0782, 0.7901], ["Ti", 0.4294, 0.8408, 0.9911], ["O", 0.8205, 0.5078, 0.8493], ["O", 0.7061, 0.1954, 0.9159], ["Al", 0.8449, 0.9416, 0.3979], ["Al", 0.0218, 0.2088, 0.7866], ["O", 0.8769, 0.8957, 0.8092], ["O", 0.2745, 0.399, 0.0561], ["Al", 0.9018, 0.8155, 0.6649], ["Al", 0.4766, 0.6737, 0.2068], ["O", 0.6869, 0.3659, 0.0984], ["O", 0.7913, 0.6398, 0.1464], ["O", 0.6406, 0.1036, 0.1302], ["O", 0.9387, 0.7233, 0.9564], ["O", 0.9162, 0.6294, 0.3281], ["O", 0.354, 0.5824, 0.1387], ["O", 0.9122, 0.4123, 0.2109], ["O", 0.3741, 0.7591, 0.2788], ["Al", 0.7739, 0.9911, 0.1241], ["Ti", 0.2584, 0.0357, 0.1375], ["O", 0.8771, 0.271, 0.7588], ["O", 0.2777, 0.1367, 0.261], ["O", 0.0464, 0.1825, 0.6276], ["Al", 0.313, 0.4502, 0.2197], ["Al", 0.9475, 0.6032, 0.8471], ["O", 0.7153, 0.4653, 0.3456], ["Ti", 0.6055, 0.0368, 0.8852], ["O", 0.2854, 0.072, 0.6468], ["O", 0.5522, 0.632, 0.3433], ["O", 0.385, 0.7375, 0.6955], ["Ti", 0.2932, 0.0949, 0.8423], ["Al", 0.5533, 0.4233, 0.0926], ["O", 0.6433, 0.074, 0.7312], ["O", 0.0059, 0.7247, 0.5717], ["Al", 0.3222, 0.2228, 0.6182], ["Al", 0.8233, 0.5199, 0.2514], ["Al", 0.048, 0.3624, 0.2309], ["Ti", 0.3563, 0.8932, 0.6733], ["O", 0.0619, 0.2776, 0.09], ["Al", 0.7258, 0.6206, 0.8001], ["O", 0.1149, 0.3226, 0.856], ["O", 0.4708, 0.3934, 0.2169], ["Ti", 0.733, 0.2229, 0.0764], ["Al", 0.4685, 0.2822, 0.8554], ["Al", 0.9961, 0.1374, 0.0653], ["O", 0.7066, 0.2313, 0.332], ["Al", 0.148, 0.7185, 0.6298], ["O", 0.8812, 0.0797, 0.4562], ["O", 0.575, 0.5712, 0.1159], ["O", 0.7085, 0.7199, 0.9243], ["O", 0.2204, 0.9085, 0.2234], ["O", 0.8435, 0.6833, 0.7271], ["O", 0.0113, 0.9373, 0.6674], ["O", 0.4757, 0.1346, 0.8991], ["O", 0.4532, 0.1971, 0.5615], ["O", 0.5452, 0.7806, 0.1064], ["O", 0.1147, 0.0538, 0.4469], ["O", 0.7435, 0.974, 0.2796], ["O", 0.3914, 0.9667, 0.0751], ["O", 0.0486, 0.2406, 0.335], ["Ti", 0.295, 0.4712, 0.5194], ["O", 0.2413, 0.3249, 0.5418], ["Ti", 0.7132, 0.2314, 0.7334], ["Ti", 0.2456, 0.7605, 0.1897], ["Ti", 0.7285, 0.3346, 0.4566], ["O", 0.3214, 0.94, 0.8324], ["O", 0.2138, 0.5919, 0.5755], ["O", 0.3734, 0.4879, 0.3817], ["Ti", 0.5435, 0.4815, 0.3538], ["O", 0.4365, 0.645, 0.9208], ["O", 0.8596, 0.8651, 0.1031], ["O", 0.0871, 0.0611, 0.1617], ["O", 0.0819, 0.7157, 0.1536], ["O", 0.9428, 0.8462, 0.3254], ["O", 0.4186, 0.4725, 0.6398], ["O", 0.0782, 0.5676, 0.9367], ["O", 0.556, 0.0479, 0.3981], ["O", 0.1222, 0.7267, 0.7864], ["Al", 0.3523, 0.5164, 0.9825], ["Al", 0.1811, 0.2904, 0.0019], ["O", 0.689, 0.1966, 0.5691], ["O", 0.8282, 0.8353, 0.5128], ["Ti", 0.1118, 0.7488, 0.9499], ["O", 0.0872, 0.9026, 0.9505], ["Al", 0.6611, 0.6828, 0.0669], ["O", 0.2705, 0.7675, 0.0218], ["Al", 0.9263, 0.738, 0.4382], ["Al", 0.5761, 0.4369, 0.6515], ["Ti", 0.9327, 0.74, 0.1815], ["Al", 0.1312, 0.4756, 0.8238], ["O", 0.1759, 0.4349, 0.2709], ["O", 0.8858, 0.3319, 0.4997], ["O", 0.5249, 0.8976, 0.8808], ["O", 0.2448, 0.1493, 0.9944], ["Al", 0.1354, 0.119, 0.3084], ["O", 0.8598, 0.1261, 0.1217], ["O", 0.4691, 0.4049, 0.9558], ["Ti", 0.1308, 0.0193, 0.6054], ["Al", 0.6476, 0.0929, 0.2942], ["O", 0.7337, 0.4061, 0.6445]]}, "run_times": ["r²SCAN and HSE06 on the channel's crystal in our DFT code (8 atoms): 64 s on 16 vCPUs (AMD EPYC).", "melt, quench and vibrations of the glass with PET-MAD, 6 runs (116 atoms): 2,642 to 3,675 s each on 4 vCPUs (AMD EPYC).", "r²SCAN relaxation of the glass in our DFT code, 6 runs (116 atoms): 158 to 396 s each on 16 vCPUs (AMD EPYC, Intel Xeon).", "levels of the glass in our DFT code, once with HSE06 and twice with dielectric-dependent PBE0, 6 runs (116 atoms): 231 to 496 s each on 16 vCPUs (AMD EPYC, Intel Xeon).", "melt and quench of the insulator on the channel with PET-MAD, 10 runs (270 atoms): 803 to 1,779 s each on 16 vCPUs (AMD EPYC, Intel Xeon).", "r²SCAN relaxation of the stack in our DFT code, 10 runs (270 atoms): 273 to 785 s each on 16 vCPUs (AMD EPYC, Intel Xeon)."]}